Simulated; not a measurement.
{"formula": "CrV2S6", "space_group": "P2/c", "property": "band gap", "method": {"name": "HSE06, without phonons or spin–orbit coupling", "program": "dft", "known_error": "In our tests on 44 magnetic insulators of 3d metals, HSE06 missed the measured gap, mostly an edge of absorption, by 0.7 eV on average, and was usually too wide."}, "notes": ["Whether the gap is direct is judged in the zone of the magnetic cell, which is twice as large as the crystal's primitive cell and folds its bands.", "HSE06 can open a false gap in a magnetic chalcogenide, pnictide or intermetallic compound of V, Cr, Fe, Co or Ni that is really a metal, or make a real gap far too wide: in one of our tests three times the measured one.", "The remaining notes are on the crystal's structure and ground state.", "r²SCAN+rVV10 can choose the wrong magnetic order, or give one to a crystal that really has none."], "caution": "The crystal's structure or ground state is in some doubt; see the notes after the results.", "values": {"band_gap_eV": 0.62, "gap_type": "indirect", "least_direct_gap_eV": 0.76}, "structure": {"cell": {"a": 7.074, "b": 3.262, "c": 15.059, "beta": 109.26}, "sites": [["Cr", "2e", 0, 0.2451, 0.25], ["V", "4g", 0.3294, 0.3303, 0.912], ["S", "4g", 0.0884, 0.2416, 0.4157], ["S", "4g", 0.2441, 0.2571, 0.7524], ["S", "4g", 0.4243, 0.2343, 0.0801]], "relaxed_in": "r²SCAN+rVV10", "starting_structure": "a calculated one from the Alexandria database"}, "ground_state": {"method": "r²SCAN+rVV10", "program": "dft", "energy_above_hull_meV_per_atom": 61, "band_gap_eV": 0.16, "magnetic_order": "antiferromagnetic"}, "notes_on_the_results": {"notes": ["The remaining notes are on the crystal's structure and ground state.", "The crystal's relaxation began in space group C2/m with 9 atoms in the primitive cell, and didn't keep that symmetry.", "The pattern of the opposed spins is in doubt, since the order that was lowest in rougher runs seems to lack a change of structure by which the ground state gained.", "Against the structure on which the magnetic orders were first compared, the lowest one's relaxation strains the crystal by up to 1.7% and shifts atoms by up to 0.27 Å.", "Calculated moments can open a gap as narrow as this crystal's in one that is really a metal, as r²SCAN's do in TaSe₂, though a real gap may also be wider."]}, "run_times": {"this_property": ["HSE06 single point with band energies, 4 runs (36 atoms, 12 k-points, spin-polarised): from 89 s (bands at 5 k-points) to 1.9 min (bands at 8 k-points) on 32 vCPUs (AMD EPYC), summing to 6.8 min.", "PBEsol+U single point, 6 runs (36 atoms, 4 k-points, spin-polarised): 15 to 22 s each on 4 vCPUs (AMD EPYC), summing to 1.8 min.", "PBEsol+U search for the lowest filling of the orbitals (36 atoms, 4 k-points, spin-polarised, light settings): 9.5 min on 4 vCPUs (AMD EPYC).", "HSE06 single point with band energies (36 atoms, 12 k-points, bands at 10 k-points, spin-polarised): 17 min on 32 vCPUs (AMD EPYC).", "Together these used 13 vCPU-hours."]}}